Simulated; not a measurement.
{"formula": "C6H6CdN4", "space_group": "P-1", "property": "relaxed structure and formation energy", "method": {"name": "r²SCAN+rVV10", "program": "dft", "known_error": "On molecular and organic crystals with hydrogen in our tests, none with a Hubbard U, it put 14 formation energies 0.1 eV per atom below their measured enthalpies, and made volumes 5% too small, on average. Its competing phases and elements may have used any of our builds. Put on one zero, their energies agreed within 0.13 meV per atom in nine of ten, but about one magnetic run in fifty ended in another state."}, "notes": ["The hull is built from a list of measured and predicted phases of these elements, in the same method. Most of those were relaxed by a learned potential and then loosely by DFT, which in a few left the potential's cell as it was.", "The formation energy leaves out zero-point energy, which matters with so much hydrogen.", "An organic compound can lie far above the hull and still keep, since its bonds change only over high barriers.", "The groups are judged by their atoms' distances, and leave out bonds to metals.", "A label such as Cd1 counts that element's sites, in the structure's order.", "The formation energy is relative to hcp Cd, graphite, N₂ molecules and H₂ molecules.", "Our list of phases has no other structure of this formula, so none was compared.", "The gap in r²SCAN+rVV10 is typically 20 to 30% too narrow, by our tests."], "caution": "Some of these results are doubtful; see the notes after them.", "values": {"formation_energy_eV_per_atom": 0.043, "energy_above_hull_meV_per_atom": 231, "cohesive_energy_eV_per_atom": 4.71, "band_gap_eV": 4.73, "gap_is_direct": true, "least_direct_gap_eV": 4.73, "density_g_per_cm3": 2.01, "volume_Å3_per_atom": 11.99, "magnetic_order": "none", "covalent_groups_of_non_metals_per_formula_unit": {"CN": 2, "C4H6N2": 1}, "dimensions_of_bonding": 3, "is_polar": false, "nearest_neighbours_Å": {"C–H": 1.08, "C–N": 1.16, "Cd–C": 2.19, "Cd–N": 2.31}, "neighbours": {"Cd1 and Cd2": "6 N at 2.31 to 2.40 Å [CdN₆ octahedron, angles 86 to 94°]", "Cd3": "4 C at 2.19 to 2.24 Å [CdC₄ tetrahedron, angles 102 to 123°]", "C1, C7, C9 and C10": "1 N at 1.16 Å and 1 Cd at 2.19 to 2.24 Å (N–C–Cd 165 to 178°)", "C2 and C12": "1 H at 1.08 Å and 2 N at 1.32 to 1.35 Å (N–C–N 111°)", "C3, C5, C6 and C11": "1 H at 1.08 Å, 1 C at 1.37 Å and 1 N at 1.37 Å (C–C–N 106 to 109°)", "C4 and C8": "3 H at 1.09 Å and 1 N at 1.45 Å", "N1 and N5": "2 C at 1.32 to 1.37 Å (106° apart) and 1 Cd at 2.31 to 2.32 Å", "N2 and N8": "3 C at 1.35 to 1.45 Å", "N3, N4, N6 and N7": "1 C at 1.16 Å and 1 Cd at 2.31 to 2.40 Å (C–N–Cd 143 to 163°)", "H1, H2, H3, H4, H5, H6, H7, H8, H9, H10, H11 and H12": "1 C at 1.08 to 1.09 Å"}, "lowest_mixture_of_other_formulas": [{"formula": "C3H6N6", "space_group": "P2_1/c", "share_of_atoms": 0.441, "formation_energy_eV_per_atom": -0.23}, {"formula": "C", "share_of_atoms": 0.265}, {"formula": "NH3", "space_group": "P2_13", "share_of_atoms": 0.235, "formation_energy_eV_per_atom": -0.365, "structure_is_from": "the Materials Project"}, {"formula": "Cd", "share_of_atoms": 0.059}], "energy_above_that_mixture_meV_per_atom": 231}, "structure": {"cell": {"a": 8.02, "b": 8.535, "c": 13.694, "alpha": 88.8, "beta": 77.57, "gamma": 63.37}, "sites": [["Cd", "1a", 0, 0, 0], ["Cd", "1h", 0.5, 0.5, 0.5], ["Cd", "2i", 0.2652, 0.1163, 0.2987], ["C", "2i", 0.0343, 0.6831, 0.6304], ["C", "2i", 0.1129, 0.0418, 0.7561], ["C", "2i", 0.1913, 0.1979, 0.8407], ["C", "2i", 0.1679, 0.1426, 0.5849], ["C", "2i", 0.2148, 0.2427, 0.7439], ["C", "2i", 0.2338, 0.5739, 0.9109], ["C", "2i", 0.2584, 0.0817, 0.1408], ["C", "2i", 0.2664, 0.5398, 0.1779], ["C", "2i", 0.3223, 0.8635, 0.3653], ["C", "2i", 0.4348, 0.2297, 0.3463], ["C", "2i", 0.4138, 0.4579, 0.8593], ["C", "2i", 0.4206, 0.6886, 0.9223], ["N", "2i", 0.1264, 0.0733, 0.8474], ["N", "2i", 0.1642, 0.1421, 0.6913], ["N", "2i", 0.188, 0.5804, 0.591], ["N", "2i", 0.2179, 0.0637, 0.0669], ["N", "2i", 0.2401, 0.7173, 0.9502], ["N", "2i", 0.3675, 0.7309, 0.4014], ["N", "2i", 0.4889, 0.3065, 0.389], ["N", "2i", 0.4698, 0.4668, 0.1327], ["H", "2i", 0.0718, 0.9463, 0.7335], ["H", "2i", 0.0563, 0.2664, 0.5691], ["H", "2i", 0.101, 0.5656, 0.9208], ["H", "2i", 0.1446, 0.0337, 0.5627], ["H", "2i", 0.217, 0.2449, 0.9056], ["H", "2i", 0.1907, 0.6669, 0.15], ["H", "2i", 0.2595, 0.3353, 0.7078], ["H", "2i", 0.2142, 0.4505, 0.1569], ["H", "2i", 0.2428, 0.5539, 0.2594], ["H", "2i", 0.3074, 0.1258, 0.5426], ["H", "2i", 0.4701, 0.3322, 0.8178], ["H", "2i", 0.4755, 0.7767, 0.9396]], "relaxed_in": "r²SCAN+rVV10", "before_relaxation": {"source": "a measured one from the Crystallography Open Database", "space_group": "P-1", "cell": {"a": 8.39, "b": 8.709, "c": 13.83, "alpha": 89.7, "beta": 79.11, "gamma": 62.57}, "sites": [["Cd", "1a", 0, 0, 0], ["Cd", "1h", 0.5, 0.5, 0.5], ["Cd", "2i", 0.2483, 0.121, 0.3089], ["C", "2i", 0.048, 0.7045, 0.6234], ["C", "2i", 0.1114, 0.0551, 0.7653], ["C", "2i", 0.1646, 0.2198, 0.852], ["C", "2i", 0.1748, 0.1424, 0.596], ["C", "2i", 0.1959, 0.2561, 0.7572], ["C", "2i", 0.2372, 0.5902, 0.8998], ["C", "2i", 0.2416, 0.0819, 0.1514], ["C", "2i", 0.2858, 0.5348, 0.1677], ["C", "2i", 0.3419, 0.8646, 0.3694], ["C", "2i", 0.3947, 0.2533, 0.3553], ["C", "2i", 0.4101, 0.4728, 0.8567], ["C", "2i", 0.4097, 0.6974, 0.9191], ["N", "2i", 0.1106, 0.094, 0.8566], ["N", "2i", 0.1601, 0.15, 0.7024], ["N", "2i", 0.1987, 0.6171, 0.5886], ["N", "2i", 0.2016, 0.0592, 0.081], ["N", "2i", 0.2378, 0.7309, 0.9397], ["N", "2i", 0.3975, 0.7354, 0.4032], ["N", "2i", 0.4469, 0.3305, 0.3928], ["N", "2i", 0.4818, 0.4565, 0.1316], ["H", "2i", 0.0815, 0.9709, 0.7465], ["H", "2i", 0.0933, 0.2541, 0.5783], ["H", "2i", 0.1332, 0.5762, 0.9018], ["H", "2i", 0.142, 0.0573, 0.5759], ["H", "2i", 0.178, 0.2729, 0.9059], ["H", "2i", 0.2274, 0.6424, 0.1391], ["H", "2i", 0.234, 0.3368, 0.734], ["H", "2i", 0.2415, 0.4575, 0.1497], ["H", "2i", 0.2582, 0.5565, 0.2384], ["H", "2i", 0.2988, 0.1109, 0.5634], ["H", "2i", 0.4471, 0.3642, 0.8251], ["H", "2i", 0.4513, 0.7726, 0.9378]]}}, "measured": ["Measured at an unlisted temperature: a = 8.390 Å, b = 8.709 Å, c = 13.830 Å, α = 89.70°, β = 79.11° and γ = 62.57° (Yun et al., Acta Crystallographica C, 1999; COD 2009273). The relaxed volume is 7.0% smaller. In the measured cell, the relaxed fractional coordinates put the farthest atom 0.38 Å from its measured place. One C atom's nearest N in the measured crystal lies at 1.13 Å, and in the relaxed one those two lie 1.16 Å apart. Either the calculation or the measurement may be at fault, since published coordinates are often much less sure than the cell."], "notes_on_the_results": {"notes": ["DFT reaches this structure both by itself and after a learned potential has taken the relaxation's first steps. No distortion of lower symmetry was looked for, except any that an order of spins or orbitals brings, so the crystal may be unstable against one.", "Its volume ends 7% smaller than in the measured structure from which it began.", "No moments survive from a start with parallel spins.", "The band gap is direct, at a point near k = (0.41, 0.25, 0.31). The valence bands are as high at the zone-boundary point k = (0.5, 0.5, 0.5), to within 0.01 eV. The conduction bands are as low at Γ, to within 0.01 eV. Here k is in the reciprocal axes of the conventional cell."]}, "run_times": {"relaxation_and_ground_state": ["The learned potential PET-MAD, first guess at the structure, which DFT may not use (68 atoms): 58 s on 4 vCPUs (AMD EPYC).", "r²SCAN+rVV10 single point, 3 runs (68 atoms): from 16 s (12 k-points, spin-polarised) to 32 s (60 k-points) on 16 vCPUs (AMD EPYC), summing to 66 s.", "r²SCAN+rVV10 relaxation, 3 runs (68 atoms): from 10 s (18 k-points, 2 steps) to 43 s (12 k-points, 15 steps) on 16 vCPUs (AMD EPYC), summing to 89 s.", "r²SCAN+rVV10 single point with band energies, 2 runs (68 atoms, 18 k-points): 33 s (bands at 53 k-points) and 34 s (bands at 95 k-points) on 16 vCPUs (AMD EPYC).", "Together these used 63 vCPU-minutes."]}}